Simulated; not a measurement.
{"subject": "A step of wet etching: the W–N bond of WO₂(OH)–NHWO₂OH, attacked in water by water, with 3 further water molecules", "context": "The cluster is a free molecule that stands for one site of the oxidised surface of a nitride of W, with no lattice to hold it. A metal starts with at most four neighbours here, fewer than it has in many solids, and so may react far more easily than its film. Its levels include its uptake of water, which is taken to be fast, so they aren't like for like with a nonmetal's. It can take up only the case's own few waters, which it shares with any second metal, so it may still have too few. The etchant is met in rinses and every aqueous bath. Clusters and etchants are crossed systematically, so this needn't be a workable etch, and one step's rate isn't a film's etch rate.", "cluster_smiles": "[O]=[W](=[O])([OH])[NH:2][W:1](=[O])(=[O])[OH]", "etchant_smiles": "[OH2:3]", "numbered_atoms": "1 is the centre, 2 leaves it, and 3 or an atom like it attacks. Protons on N, O, S and halogens are free to move, so the names are of the starting forms.", "total_charge": 0, "method": {"search": "A learned potential (OrbMol-v2), with a correction for the solvent that we fitted to DFT, searched at random for the complexes, intermediates and saddles, with protons passing directly or by way of the other molecules. It kept only paths on which the named etchant breaks the named bond, though a water may bind the centre too, and which leave the cluster's other bonds whole. So an attack by another of the molecules, on another bond or on a capping group may be faster. It also left out structures with a further bridge to a metal, which can be much lower. Most of that search ran on a quicker network that we taught to copy the potential, which then refined the lowest. A second search tried more of the waters on each metal, and other ways of sharing them and their protons, at the minima and saddles of the likelier paths, and a third did so again at those that then seemed to decide the barrier. DFT converged those that seemed clearly lower, and ωB97M-V chose among them. B3LYP-D4 binds each of a metal's ligands about 10 kJ/mol more weakly than ωB97M-V. That, and its liking for H₃O⁺, were then allowed for in choosing those forms, the paths and the side wells. All structures are closed shells, so no path by way of radicals, or of the solid's own electrons and holes, was searched.", "structures_and_vibrations": "B3LYP-D4 in PySCF, in a C-PCM continuum of water with SMD's radii (but at least 2 Å for metals), then converged the lowest candidates, followed each saddle downhill to both its ends by relaxations in short steps, and gave the vibrations, by differences of its forces. Its basis is def2-SVP on H to F, and def2-TZVP on heavier atoms without the main groups' f functions, with diffuse functions on N, chalcogens and halogens. Every structure, vibration and energy here is from DFT or beyond. ", "energies": "Final energies are single points by PySCF, in the def2-TZVPD basis with density fitting, in SMD's continuum of water at 25 °C, with SMD18's radii for Br and I and at least 2 Å for each metal. Elements past Kr have def2's scalar-relativistic core potentials, and there is no other relativity, no spin–orbit coupling and no counterpoise correction. The second continuum is C-PCM, with 1.2 times the van der Waals radii (1.32 Å for H, and at least 2.4 Å for metals) and no surface tensions. The values in a vacuum are on the same structures. There most ions with two or more negative charges don't bind their last electrons, which only the basis holds in. CCSD(T) is a composite estimate of its basis limit in a vacuum, with ωB97M-V's solvation energy added: Hartree–Fock in quadruple zeta, MP2's correlation extrapolated from triple and quadruple zeta (both by PySCF), and Psi4's DLPNO-CCSD(T) less its local MP2 in triple zeta, with its normal cut-offs, but for a tight one on pairs and looser ones on triples. The bases are jun-cc-pV(n+d)Z for H, B to F and Al to Cl, cc-pwCVnZ for the d block, and aug-cc-pwCVnZ less its highest diffuse shell for the heavier p block, with core potentials from Cu on. The d block's outer cores and the heavier p block's d shells are correlated, and other cores are frozen. On 14 small reactions of ours, the local approximation was 0.014 eV (0.6% of their mean size) from canonical CCSD(T) on average, and at most 0.04 eV (3%), and bound every complex a little too weakly.", "charges_and_bond_orders": "Charges, Wiberg's bond orders (both in intrinsic atomic orbitals) and frontier levels are ωB97M-V's in SMD. Atoms are numbered by their lines in that point's own structure, and angles are in degrees.", "free_energies": "A free energy adds to each method's energy the zero-point and thermal terms of a rigid rotor and harmonic oscillator, with Grimme's free-rotor entropy for soft modes, at 1 mol/L. Each state is the lowest arrangement that was found for it, with no symmetry number or entropy of conformers, so values are for one bond. Changes of conformer and of hydrogen bonds, the moves of protons away from an intermediate's centre or within the reactants' and products' complexes, and a metal's uptake of water are all taken to be fast.", "barriers_and_rates": "The barrier is the largest rise in free energy along the path, from the separate reactants, their complex, or any intermediate that is reached before that rise's top. B3LYP-D4, with estimated thermal terms, judges which minima off the path are so reached. But where such a minimum seemed deep enough to raise the barrier, and its way in lay within about 30 kJ/mol of that top, ωB97M-V at 25 °C settles it for all methods. Every method's barrier is along the path that is lowest by ωB97M-V, which needn't be its own lowest. Rates are Eyring's, with no tunnelling or recrossing. The continuum is that of pure water at 25 °C at every temperature, which is a rough stand-in for a hot or concentrated bath, and its own entropy is counted in the energy. Bringing molecules together costs a gas's entropy here, so a barrier from the separate reactants probably grows too fast with temperature, by roughly 15 kJ/mol in 100 K, and these rates give no reliable activation energy."}, "known_errors": "These calculations missed their check against measurements, in every method. On 31 measured rates of molecules in water, ωB97M-V's barriers are 13 kJ/mol (17%) off on average, which is over a hundredfold in rate. It orders 49 of 53 clearly different pairs of molecules' rates rightly, but its differences are about as far off as the measured ones are large. Against 19 etch rates of Si, Ge and their compounds, each taken as one site's barrier, it's 27 kJ/mol (30%) off, and orders only 16 of 21 clear pairs rightly, so it doesn't predict selectivities. Its 22 activation energies are 30 kJ/mol (51%) too low on average. No molecule tested an oxidation, fluoride's attack on Si, or any bond of Si or Ge but Si–O, and nothing tested HfO₂, ZrO₂, a low-k film or any III–V compound but AlN. For metals, ωB97M-V's barriers are 15 kJ/mol (29%) too low on average for eight exchanges on dissolved Al and Ga. Against nine etch rates of metals' oxides they are 44 (54%) too low, and order only 8 of 14 clear pairs rightly. In our own tests, three new searches in place of the one, with an earlier and less thorough way of following them up, moved 102 barriers by 4 kJ/mol (6%) on average, 13 of them by over 10, and by at most 26. Converging and vibrating the structures again in a triple-zeta basis on every atom moved 21 smaller cases' barriers by 1.2 kJ/mol (1.4%) on average, and by at most 4. The forces leave out the grid's response. Adding it, on a finer grid, moved 34 structures' free energies by 0.3 kJ/mol on average (0.4% of a typical barrier), and by at most 3.", "separate_reactants": {"about": "The zero of every level is the cluster alone at 1 mol/L, and the etchant together with its waters at 13.8 mol/L, which is pure water's 55.3 shared among such clusters, each in the continuum. Its metal has taken up no more water there, so the other levels include any that it then binds.", "cluster": {"centre": "W6", "centre's_charge": 2.09, "centre's_neighbours": [{"atoms": "W6–N5", "group": "NH(W), which leaves", "length_ang": 1.965, "bond_order": 0.86, "charge": -1.01, "hydrogen_bonds_accepted": 0}, {"atoms": "W6–O7", "group": "O", "length_ang": 1.73, "bond_order": 1.67, "charge": -0.71, "hydrogen_bonds_accepted": 0, "angle_from_the_leaving_atom": 108}, {"atoms": "W6–O8", "group": "OH", "length_ang": 1.885, "bond_order": 0.89, "charge": -0.78, "hydrogen_bonds_accepted": 0, "angle_from_the_leaving_atom": 112}, {"atoms": "W6–O9", "group": "O", "length_ang": 1.725, "bond_order": 1.7, "charge": -0.7, "hydrogen_bonds_accepted": 0, "angle_from_the_leaving_atom": 108}], "highest_filled_eV": -10.733, "lowest_empty_eV": -0.063}, "etchant_with_its_waters": {"molecules": "4 H₂O", "highest_filled_eV": -11.552}}, "mechanism": "hydrolysis, in which the metal's uptake of water isn't counted as a step of its own", "lowest_path_found": [{"point": "the reactants' complex", "molecules": "W₂H₁₁NO₁₀", "free_energy_at_25_C_kJ_per_mol": {"ωB97M-V": -56.7, "PBE0-D3(BJ)": -36.2, "r²SCAN-D4": -59.2, "LC-ωPBE-D3(BJ)": -63.6, "ωB97M-V in C-PCM": -86.6}, "energy_without_thermal_terms_by_ωB97M-V_kJ_per_mol": -130.3, "centre": "W6", "centre's_charge": 2.04, "centre's_neighbours": [{"atoms": "W6–N5", "group": "NH₂(W), which leaves", "length_ang": 2.107, "bond_order": 0.61, "charge": -0.96, "hydrogen_bonds_accepted": 0}, {"atoms": "W6–O7", "group": "O", "length_ang": 1.734, "bond_order": 1.68, "charge": -0.7, "hydrogen_bonds_accepted": 0, "angle_from_the_leaving_atom": 96}, {"atoms": "W6–O8", "group": "O", "length_ang": 1.743, "bond_order": 1.61, "charge": -0.69, "hydrogen_bonds_accepted": 1, "angle_from_the_leaving_atom": 97}, {"atoms": "W6–O9", "group": "OH", "length_ang": 1.924, "bond_order": 0.81, "charge": -0.81, "hydrogen_bonds_accepted": 0, "angle_from_the_leaving_atom": 150}, {"atoms": "W6–O11", "group": "OH₂", "length_ang": 2.255, "bond_order": 0.27, "charge": -0.75, "hydrogen_bonds_accepted": 0, "angle_from_the_leaving_atom": 74}, {"atoms": "W6–O12", "group": "OH₂", "length_ang": 2.367, "bond_order": 0.2, "charge": -0.73, "hydrogen_bonds_accepted": 0, "angle_from_the_leaving_atom": 78}]}, {"point": "saddle 1", "what": "Between the two ends of its descents, W6–N5 breaks.", "unstable_mode_per_cm": "36i", "that_mode_mostly_changes": ["N5–W6"], "free_energy_at_25_C_kJ_per_mol": {"ωB97M-V": -29.8, "PBE0-D3(BJ)": -13.4, "r²SCAN-D4": -36.0, "LC-ωPBE-D3(BJ)": -33.8, "ωB97M-V in C-PCM": -53.7}, "energy_without_thermal_terms_by_ωB97M-V_kJ_per_mol": -97.3, "centre": "W6", "centre's_charge": 2.1, "centre's_neighbours": [{"atoms": "W6–N5", "group": "NH₂(W), which leaves", "length_ang": 3.584, "bond_order": 0, "charge": -0.93, "hydrogen_bonds_accepted": 0}, {"atoms": "W6–O7", "group": "O", "length_ang": 1.733, "bond_order": 1.69, "charge": -0.7, "hydrogen_bonds_accepted": 0, "angle_from_the_leaving_atom": 81}, {"atoms": "W6–O8", "group": "O", "length_ang": 1.73, "bond_order": 1.67, "charge": -0.72, "hydrogen_bonds_accepted": 0, "angle_from_the_leaving_atom": 173}, {"atoms": "W6–O9", "group": "OH", "length_ang": 1.916, "bond_order": 0.82, "charge": -0.81, "hydrogen_bonds_accepted": 0, "angle_from_the_leaving_atom": 72}, {"atoms": "W6–O10", "group": "OH₂", "length_ang": 2.261, "bond_order": 0.27, "charge": -0.74, "hydrogen_bonds_accepted": 0, "angle_from_the_leaving_atom": 80}, {"atoms": "W6–O11", "group": "OH", "length_ang": 1.956, "bond_order": 0.7, "charge": -0.82, "hydrogen_bonds_accepted": 1, "angle_from_the_leaving_atom": 68}]}, {"point": "the products' complex", "molecules": "WH₈NO₅⁺ + WHO₄⁻ + H₂O", "free_energy_at_25_C_kJ_per_mol": {"ωB97M-V": -103.0, "PBE0-D3(BJ)": -98.0, "r²SCAN-D4": -116.0, "LC-ωPBE-D3(BJ)": -110.9, "ωB97M-V in C-PCM": -118.0}, "energy_without_thermal_terms_by_ωB97M-V_kJ_per_mol": -175.7, "centre": "W6", "centre's_charge": 2.12, "centre's_neighbours": [{"atoms": "W6–N5", "group": "NH₃(W), which leaves", "length_ang": 5.815, "bond_order": 0, "charge": -0.77, "hydrogen_bonds_accepted": 0}, {"atoms": "W6–O7", "group": "O", "length_ang": 1.761, "bond_order": 1.46, "charge": -0.8, "hydrogen_bonds_accepted": 1}, {"atoms": "W6–O8", "group": "O", "length_ang": 1.757, "bond_order": 1.48, "charge": -0.81, "hydrogen_bonds_accepted": 1}, {"atoms": "W6–O11", "group": "O", "length_ang": 1.782, "bond_order": 1.33, "charge": -0.84, "hydrogen_bonds_accepted": 2}, {"atoms": "W6–O12", "group": "OH", "length_ang": 1.902, "bond_order": 0.84, "charge": -0.82, "hydrogen_bonds_accepted": 0}]}], "barrier": {"at_25_C_kJ_per_mol": {"ωB97M-V": 26.9, "PBE0-D3(BJ)": 22.8, "r²SCAN-D4": 23.2, "LC-ωPBE-D3(BJ)": 29.8, "ωB97M-V in C-PCM": 32.9}, "range_over_the_methods_kJ_per_mol": 10.1, "that_range_as_percent_of_ωB97M-V's_barrier": 38, "by_ωB97M-V_it_runs": "from the reactants' complex to saddle 1", "its_parts_by_ωB97M-V_kJ_per_mol": {"energy_in_a_vacuum": 17.3, "the_continuum": 15.7, "zero_point_energy": -6.2, "thermal_enthalpy": -0.3, "minus_T_times_entropy": 0.5}, "the_same_rise_by_the_structures'_B3LYP-D4_kJ_per_mol": 20.1}, "rates": [{"celsius": 25, "barrier_by_ωB97M-V_kJ_per_mol": 26.9, "log10_of_the_rate_per_second_in_pure_water": {"ωB97M-V": 8.1, "PBE0-D3(BJ)": 8.8, "r²SCAN-D4": 8.7, "LC-ωPBE-D3(BJ)": 7.6, "ωB97M-V in C-PCM": 7.0}}, {"celsius": 80, "barrier_by_ωB97M-V_kJ_per_mol": 27.2, "log10_of_the_rate_per_second_in_pure_water": {"ωB97M-V": 8.8, "PBE0-D3(BJ)": 9.5, "r²SCAN-D4": 9.4, "LC-ωPBE-D3(BJ)": 8.4, "ωB97M-V in C-PCM": 8.0}}, {"celsius": 160, "barrier_by_ωB97M-V_kJ_per_mol": 27.6, "log10_of_the_rate_per_second_in_pure_water": {"ωB97M-V": 9.6, "PBE0-D3(BJ)": 10.1, "r²SCAN-D4": 10.1, "LC-ωPBE-D3(BJ)": 9.3, "ωB97M-V in C-PCM": 8.9}}], "net_reaction": {"about": "That bond's reaction with the neutral reagent, between separate molecules in the continuum with no explicit water, each at 1 mol/L but for water, which is pure. The form of [NH2][W](=[O])(=[O])[OH] that is used has NH₃(W) and O(W) in place of the named form's NH₂(W) and OH(W), since none was found that is clearly lower by ωB97M-V. Against eight measured equilibria, ωB97M-V's net reactions are 28 kJ/mol (109%) too favourable for the four in which HF replaces a borate's OH, and 6 (47%) off on average for the rest.", "smiles": "O + [O]=[W](=[O])([OH])[NH][W](=[O])(=[O])[OH] >> [NH2][W](=[O])(=[O])[OH] + [O]=[W](=[O])([OH])[OH]", "free_energy_at_25_C_kJ_per_mol": {"ωB97M-V": -50.4, "PBE0-D3(BJ)": -48.0, "r²SCAN-D4": -55.8, "LC-ωPBE-D3(BJ)": -50.9, "CCSD(T)": -55.1, "ωB97M-V in C-PCM": -48.9}, "energy_without_thermal_terms_by_ωB97M-V_kJ_per_mol": -41.8}, "starts_in_the_search": 11384, "series": ["MO₂(OH)–NHMO₂OH, in which what changes is the element M", "WO₂(OH)–NHWO₂OH with each etchant"], "structures_ang": {"the separate cluster": ["O 1.040 -1.077 -1.860", "W 0.674 -1.656 -0.275", "O 2.083 -2.374 0.423", "O -0.694 -2.953 -0.305", "N 0.185 -0.097 0.815", "W -0.658 1.573 0.216", "O -1.735 1.180 -1.079", "O 0.614 2.803 -0.432", "O -1.555 2.213 1.544", "H -1.362 -2.948 -1.013", "H 0.420 -0.152 1.815", "H 0.988 3.489 0.150"], "the reactants' complex": ["O 2.899 0.102 -1.240", "W 2.213 1.001 0.327", "O 3.122 0.118 1.515", "O 0.649 1.632 1.388", "N 0.707 -0.844 0.319", "W -1.050 -1.181 -0.793", "O -0.651 -2.791 -1.297", "O -0.636 -0.200 -2.173", "O -2.969 -1.145 -0.930", "O 2.989 2.561 0.272", "O -1.539 0.506 0.622", "O -1.583 -2.201 1.276", "O 0.878 1.874 -1.411", "H 0.251 1.218 -1.803", "H 1.337 -1.619 0.090", "H -3.535 -1.212 -0.144", "H 0.630 2.591 1.532", "H 2.627 0.422 -2.114", "H -2.242 1.106 0.328", "H -2.105 -3.016 1.191", "H -2.070 -1.636 1.899", "H -0.756 1.058 0.947", "H 0.500 -0.966 1.315", "H 0.332 2.621 -1.119"], "saddle 1": ["O 1.050 -2.612 1.698", "W 0.045 -1.709 0.610", "O -1.391 -2.945 0.161", "O -0.906 -0.690 1.698", "N 1.467 -0.500 -0.033", "W 0.291 2.869 0.298", "O 1.857 3.193 -0.369", "O -0.468 4.415 0.462", "O 0.899 2.273 2.015", "O -1.510 1.760 1.096", "O -0.465 1.988 -1.276", "O 0.901 -2.998 -1.203", "O -0.899 -0.653 -1.222", "H -1.847 -0.842 -1.310", "H 2.422 -0.595 0.310", "H 0.245 2.081 2.707", "H -2.273 1.747 0.495", "H -1.325 0.797 1.342", "H 0.008 2.175 -2.104", "H -1.430 -3.366 -0.711", "H 0.867 -3.962 -1.083", "H 1.825 -2.791 -1.421", "H 1.443 0.024 -0.905", "H -0.804 0.339 -1.254"], "the products' complex": ["O -1.465 -2.795 -0.867", "W -1.364 -1.086 -1.134", "O -2.404 -0.809 -2.498", "O 0.384 -0.907 -1.823", "N -3.075 -0.713 0.224", "W 2.238 1.648 0.313", "O 2.128 1.098 -1.357", "O 3.094 0.436 1.254", "O 1.867 -2.068 1.235", "O -0.433 -0.826 0.895", "O 0.575 1.755 0.943", "O 3.111 3.338 0.347", "O -1.237 1.182 -0.933", "H 2.420 -1.253 1.244", "H -3.876 -1.292 -0.051", "H 2.148 -2.554 0.444", "H -2.029 1.740 -0.986", "H 0.401 -1.381 1.001", "H -3.396 0.260 0.219", "H 1.003 -0.139 -1.694", "H -2.845 -0.949 1.194", "H 3.529 3.657 1.165", "H -0.631 1.569 -0.244", "H -0.142 0.092 1.109"]}, "run_times": ["search by a learned potential (OrbMol-v2) plus a model of solvation (24 atoms): 704 s on 32 vCPUs (AMD EPYC).", "convergence of saddles, with the descents to their ends, by B3LYP-D4 in C-PCM water, in PySCF, 2 runs (24 atoms): 593 to 1,026 s each on 8 vCPUs (AMD EPYC, Intel Xeon).", "relaxation of the lowest candidates by B3LYP-D4 in C-PCM water, in PySCF, 7 runs (12 to 24 atoms): 106 to 855 s each on 8 vCPUs (AMD EPYC, Intel Xeon).", "search by a learned potential (OrbMol-v2) plus a model of solvation, 7 runs (8 to 24 atoms): 17 to 1,398 s each on 16 vCPUs (AMD EPYC, Intel Xeon).", "vibrations by B3LYP-D4 in C-PCM water, in PySCF, 4 runs (12 to 24 atoms): 219 to 1,362 s each on 16 vCPUs (AMD EPYC).", "def2-TZVPD single points in PySCF, in four functionals in SMD water, and in ωB97M-V also in C-PCM and a vacuum, 8 runs (24 atoms): 612 to 1,212 s each on 8 vCPUs (AMD EPYC, Intel Xeon).", "relaxation of the lowest candidates by B3LYP-D4 in C-PCM water, in PySCF, 5 runs (3 to 12 atoms): 17 to 133 s each on 4 vCPUs (AMD EPYC).", "vibrations by B3LYP-D4 in C-PCM water, in PySCF, 5 runs (3 to 12 atoms): 7 to 235 s each on 4 vCPUs (AMD EPYC, Intel Xeon).", "search by a learned potential (OrbMol-v2) plus a model of solvation, 3 runs (3 to 8 atoms): 10 to 144 s each on 4 vCPUs (AMD EPYC).", "def2-TZVPD single points in PySCF, in four functionals in SMD water, and in ωB97M-V also in C-PCM and a vacuum, 6 runs (3 to 12 atoms): 18 to 592 s each on 4 vCPUs (AMD EPYC, Intel Xeon)."]}